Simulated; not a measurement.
{"formula": "BaAg(SO4)2", "space_group": "C2/m", "property": "electric field gradients and quadrupole couplings", "method": {"name": "r²SCAN", "program": "dft", "known_error": "In our tests on 74 crystals, none a known magnet or with a U, 83 quadrupole couplings lay typically 10% from the measured ones, but small ones can be far off, and in four salts with nearly degenerate d orbitals Fe's Mössbauer splittings were mostly 1.6 to 3 times too large."}, "notes": ["The gradients are for atoms at rest. Vzz is the tensor's principal value of largest size. A coupling is the size of eQVzz/h, for the isotope's tabulated quadrupole moment Q (Stone, IAEA, INDC(NDS)-0833, 2021). A site's number counts its element's sites in the structure's order.", "The gradients are those of the magnetic state, whose order, uneven filling of the orbitals or slight distortion can give a site a gradient or an asymmetry that the structure's symmetry forbids. Where it makes a site's atoms differ, the largest is given. An NQR line leaves out the hyperfine field of that order, which would split it.", "The remaining notes are on the crystal's structure and ground state.", "r²SCAN can choose the wrong magnetic order, or give one to a crystal that really has none."], "caution": "The crystal's structure or ground state is in some doubt; see the notes after the results.", "structure": {"cell": {"a": 8.626, "b": 5.254, "c": 8.009, "beta": 92.51}, "sites": [["Ag", "2a", 0, 0, 0], ["Ba", "2c", 0, 0, 0.5], ["S", "4i", 0.3878, 0, 0.7776], ["O", "4i", 0.276, 0, 0.9053], ["O", "4i", 0.321, 0, 0.6029], ["O", "8j", 0.0087, 0.2694, 0.2082]], "relaxed_in": "r²SCAN", "starting_structure": "a calculated one, made by putting other elements into a structure from the Materials Project or the Crystallography Open Database and relaxing it with the learned potential PET-OMat"}, "values": {"sites": {"Ag": {"Vzz_1e21_V_per_m2": -14.6, "asymmetry": 0.23}, "Ba": {"Vzz_1e21_V_per_m2": -13.3, "asymmetry": 0.11, "isotope": "137Ba", "quadrupole_coupling_size_MHz": 76.0, "highest_NQR_line_MHz": 38.1}, "S": {"Vzz_1e21_V_per_m2": -2.78, "asymmetry": 0.27, "isotope": "33S", "quadrupole_coupling_size_MHz": 4.67, "highest_NQR_line_MHz": 2.36}, "O1": {"Vzz_1e21_V_per_m2": 12.6, "asymmetry": 0.07, "Vzz_axis": "towards a neighbouring S", "isotope": "17O", "quadrupole_coupling_size_MHz": 7.78, "highest_NQR_line_MHz": 2.33}, "O2": {"Vzz_1e21_V_per_m2": 13.0, "asymmetry": 0.03, "Vzz_axis": "towards a neighbouring S", "isotope": "17O", "quadrupole_coupling_size_MHz": 8.03, "highest_NQR_line_MHz": 2.41}, "O3": {"Vzz_1e21_V_per_m2": 13.3, "asymmetry": 0.5, "Vzz_axis": "towards a neighbouring S", "isotope": "17O", "quadrupole_coupling_size_MHz": 8.22, "highest_NQR_line_MHz": 2.36}}}, "ground_state": {"method": "r²SCAN", "program": "dft", "energy_above_hull_meV_per_atom": 43, "magnetic_order": "antiferromagnetic"}, "notes_on_the_results": {"notes": ["By Löwdin's projections, O1's p orbital along the axis of Vzz holds 1.47 electrons, and the two across it 1.76 each on average; O2's p orbital along the axis of Vzz holds 1.45 electrons, and the two across it 1.77 each on average; O3's p orbital along the axis of Vzz holds 1.45 electrons, and the two across it 1.77 each on average. These counts move charge from anions to cations, so they compare only between sites with like neighbours, and to about 0.03 electron. In our tests such counts followed large changes of a gradient, but not always those of about 10%.", "The remaining notes are on the crystal's structure and ground state.", "Without a U, the gap in r²SCAN of a compound with moments on an open d shell can be several times too narrow."]}, "run_times": {"this_property": ["r²SCAN single point with electric field gradients (24 atoms, 112 k-points, spin-polarised): 34 s on 16 vCPUs (AMD EPYC).", "r²SCAN single point (24 atoms, 112 k-points, spin-polarised): 27 s on 16 vCPUs (AMD EPYC).", "Together these used 16 vCPU-minutes."]}}